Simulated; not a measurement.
{"formula": "As2S3", "space_group": "P2_1/c", "property": "relaxed structure and ground state", "method": {"name": "PBE+D3", "program": "dft", "in_general": "The crystal is relaxed with density functional theory in a plane-wave PAW code, using PBE+D3, with spin. That is PBE, a GGA functional, with the D3(BJ) correction for dispersion forces. DFT starts from a learned potential's guess (PET-MAD or PET-OMat) where that lies near the starting structure, and from the starting structure too where the guess goes far. A few collinear magnetic orders are tried wherever a moment survives, and the relaxation keeps the starting symmetry unless such an order lowers it. All this is at 0 K, for perfectly ordered crystals, without zero-point energy, spin–orbit coupling or a Hubbard U."}, "values": {"volume_Å3_per_atom": 21.98, "density_g_per_cm3": 3.72, "formation_energy_eV_per_atom": -0.144, "band_gap_eV": 1.51, "least_direct_gap_eV": 1.78, "magnetic_order": "none"}, "structure": {"cell": {"a": 4.05, "b": 9.39, "c": 12.218, "beta": 108.9}, "sites": [["As", "4e", 0.1131, 0.3091, 0.2376], ["As", "4e", 0.3855, 0.1765, 0.0124], ["S", "4e", 0.0735, 0.7031, 0.1206], ["S", "4e", 0.1606, 0.0946, 0.1534], ["S", "4e", 0.394, 0.6162, 0.8989]], "relaxed_in": "PBE+D3", "starting_structure": "a measured one from the Crystallography Open Database", "before_relaxation": {"space_group": "P2_1/c", "cell": {"a": 4.256, "b": 9.577, "c": 12.191, "beta": 109.75}, "sites": [["As", "4e", 0.098, 0.3083, 0.2353], ["As", "4e", 0.374, 0.1788, 0.0132], ["S", "4e", 0.0634, 0.7065, 0.1223], ["S", "4e", 0.1627, 0.1028, 0.1526], ["S", "4e", 0.3934, 0.6213, 0.9015]]}}, "measured": ["Measured at an unlisted temperature: a = 4.256 Å, b = 9.577 Å, c = 12.191 Å and β = 109.75° (Mullen and Nowacki, Zeitschrift für Kristallographie 136, 48, 1972; COD 9008211). The relaxed volume is 6.0% smaller. In the measured cell, the relaxed fractional coordinates put every atom within 0.08 Å of its measured place."], "notes_on_the_results": {"notes": ["Relaxed As₂S₃: space group P2_1/c, 20 atoms in the primitive cell, 21.98 Å³ per atom, 3.72 g/cm³", "Neighbours: As1 has 3 S (2 at 2.30 and 1 at 2.33 Å) [AsS₃ trigonal pyramid]. As2 has 3 S (1 at 2.27 and 2 at 2.33 Å) [AsS₃ trigonal pyramid]. S1 has 2 As at 2.33 Å (86° apart). S2 has 2 As at 2.30 and 2.33 Å (99° apart). S3 has 2 As at 2.27 and 2.30 Å (102° apart).", "The strongest bonds, judged by their lengths, form layers, and the shortest contact between those is S–S at 3.20 Å.", "DFT ends in this structure both from the starting structure and from a learned potential's guess.", "Formation energy: −0.144 eV per atom, from grey As (space group R-3m) and orthorhombic S₈ (space group Fddd).", "Magnetism: no moments survive from a start with parallel spins.", "Band gap (PBE+D3): 1.51 eV, indirect, from a point near k = (0.35, 0, −0.04) to a point near k = (0.09, 0.29, −0.35). The least direct gap is 1.78 eV, at Γ. Here k is in the reciprocal axes of the conventional cell."]}, "run_times": {"this_calculation": ["PBE+D3 single point, 2 runs (20 atoms, 20 k-points, spin-polarised): 27 to 29 s each on 4 vCPUs (AMD EPYC).", "PBE+D3 relaxation, 2 runs (20 atoms): 25 s (84 k-points, 4 steps) and 42 s (20 k-points, 15 steps) on 16 vCPUs (AMD EPYC).", "PBE+D3 relaxation, 3 runs (20 atoms): from 22 s (16 k-points, 4 steps) to 39 s (12 k-points, 6 steps) on 4 vCPUs (AMD EPYC), summing to 93 s.", "PBE+D3 single point with band energies, 3 runs (20 atoms, 20 k-points): from 6 s (bands at 44 k-points) to 11 s (bands at 72 k-points) on 16 vCPUs (AMD EPYC), summing to 24 s.", "PBE+D3 single point with band energies (20 atoms, 20 k-points, bands at 10 k-points): 9 s on 4 vCPUs (AMD EPYC).", "s-dftd3, D3 dispersion energies at several volumes (20 atoms): 1 s on 4 vCPUs (Intel Xeon).", "Together these used 35 vCPU-minutes."]}}